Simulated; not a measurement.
{"formula": "BaCa3Ir", "space_group": "P6_3/mmc", "property": "magnetic ground state among collinear orders", "method": {"name": "r²SCAN", "program": "dft", "known_error": "On metals with no moment on V to Ni or in an f shell in our tests, it told rightly whether a magnet has a net moment or is an antiferromagnet in 4 of 7, gave moments to 7 of 18 that have no magnetic order, and made weak magnets' moments several times too large. Its competing phases and elements may have used any of our builds. Put on one zero, their energies agreed within 0.13 meV per atom in nine of ten, but about one magnetic run in fifty ended in another state."}, "notes": ["The moments are spins alone, and a site's is that within a sphere whose radius is about 0.4 of its atom's shortest bond.", "The values with spin–orbit coupling rest on a further run, with no atom moved and the spins started along c. All the others leave it out.", "The polarisation is averaged over about 0.1 eV.", "r²SCAN can give a metal moments that are too large, or that the real one lacks, and can choose the wrong order."], "caution": "Some of these results are doubtful; see the notes after them.", "values": {"magnetic_order": "ferromagnetic", "kind_of_order_is_decided_in_this_method": true, "net_moment_μB_per_formula_unit": 0.6, "magnetisation_T": 0.037, "site_moments_μB": {"Ba": 0.14, "Ir": 0.06}, "spin_polarisation_at_fermi_level_percent": 3, "with_spin_orbit": {"net_spin_moment_μB_per_formula_unit": 0.64}, "without_it_on_the_same_k_points": {"net_spin_moment_μB_per_formula_unit": 0.63}, "list_of_orders": [{"order": "parallel spins", "energy_meV_per_magnetic_atom": 0}, {"order": "no moments", "energy_meV_per_magnetic_atom": 35}]}, "structure": {"cell": {"a": 8.315, "c": 6.395}, "sites": [["Ba", "2c", "1/3", "2/3", 0.25], ["Ca", "6h", 0.8415, 0.683, 0.25], ["Ir", "2a", 0, 0, 0]], "relaxed_in": "r²SCAN", "starting_structure": "a calculated one from the Alexandria database"}, "ground_state": {"method": "r²SCAN", "program": "dft", "energy_above_hull_meV_per_atom": 69}, "notes_on_the_results": {"notes": ["By their coarse meshes of k-points, the list's energies can be several meV off.", "This is the lowest state found from five collinear starts. The list's distances and energies, per Ba, are from rougher runs with fewer k-points, on the structure relaxed from parallel spins. With the two compared states relaxed and with the full k-points, the best other state lies 38 meV per Ba higher. Most of the moment lies outside the spheres of the atoms that count as magnetic, so these energies aren't couplings between those atoms' spins."]}}